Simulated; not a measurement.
{"material": "PdGe on 6H-SiC(000-1)", "family": "contacts to silicon carbide", "design": {"semiconductor": "6H-SiC", "face": "(000-1)", "contact": "PdGe"}, "name": "PdGe on 6H-SiC(000-1)", "semiconductor": "6H-SiC", "semiconductor_face": "(000-1)", "contact": "PdGe", "contact_structure": "MnP type", "contact_space_group": "Pnma", "spin": "none, so any magnetic order is left out", "terminating_element": null, "segregated_element": null, "method": "Periodic cells of alternating semiconductor and contact, each with two interfaces and its own orientation of the contact, which takes the strain. The learned potential PET-MAD chose each cell's endings and arrangement. Our DFT code then relaxed all but the semiconductor's middle in r²SCAN (PAW, 480 eV). A barrier joins r²SCAN's Fermi level to the bulk's HSE06 band edges through the electrostatic potential in that middle, with spin–orbit coupling in the valence edge. It is the named face's, and the interface energy is the mean of that face's and the opposite one's. The interface energy is against the bulk semiconductor and the strained contact, whose strain energy is the learned potential's, at the chemical potentials given, which are in the middle of any range that is left free, and against the pure element for any added atoms. That with no reservoir has each cell at the potentials that favour it least, of those that the two crystals allow. A relaxation has settled once its forces are under 0.12 eV/Å and the next step promises under 0.03 eV, or once they are under 0.35 eV/Å and two steps have gained under 0.03 eV.", "check_against_measurements": {"summary": "This method failed its comparison with measurements on such contacts. Against 8 published barriers of cleanly laid or reacted contacts on bare 6H-SiC, it was 0.39 eV off (root mean square), and 0.18 eV too high on average. Seven more, on oxygen-covered 3C-SiC, were 0.71 eV too low. Over all 15, the difference between two contacts was 0.51 eV off, which is worse than the 0.41 eV of predicting none, and had the right sign in only 12 of 23 pairs that differ by 0.2 eV or more. Most compounds, and interface energies, are unchecked. The calculated gaps are 0.11 to 0.14 eV under the measured ones in Hara's thesis (Kyoto University). So these values are this method's, and aren't known to be a real contact's.", "properties": {}}, "notes": ["on this polar face the barrier is rough, as the potential's slope in the semiconductor's middle is followed in a straight line to the face", "every interface is clean and at 0 K; the search lets the outer 3 to 4 Å of each crystal mix, which for a reactive metal can take up most or all of the contact, as that may be only 11 Å thick", "the search is short and can miss the lowest arrangement, and the barriers have no image lowering or band bending", "the k-mesh is shifted to leave out the zone's centre, so states at a band's very edge aren't sampled; a negative barrier means that the Fermi level lies in the band, and its size is rough", "VASP supplied the band edges' small steps from the k-mesh to the true extrema, and the spin–orbit shift", "the search could add or remove outer atoms, so the element that meets the contact needn't be the one that usually ends this face"], "electron_barrier_eV": 1.26, "hole_barrier_eV": 1.65, "hse06_band_gap_eV": 2.91, "interface_energy_J_per_m2": 1.65, "interface_energy_with_no_reservoir_J_per_m2": 2.34, "values_are": "means over the cells", "cells_without_a_result": 0, "barrier_standard_error_eV": 0.22, "barrier_standard_error_is": "from these cells' scatter", "chemical_potentials_against_the_elements_eV": {"Si": -0.36, "C": -0.36, "Pd": -0.42, "Ge": -0.42}, "cells": [{"contact_face": "(100)", "contact_strains_percent": [-0.1, -2.1], "area_angstrom2": 65.6, "formula": "C64Ge24Pd31Si70", "electron_barrier_eV": 1.48, "hole_barrier_eV": 1.43, "interface_energy_J_per_m2": 1.64, "rough_electron_barrier_at_the_opposite_face_eV": 1.28, "k_mesh": [4, 4, 1], "largest_force_eV_per_angstrom": 0.081, "relaxation_settled": true, "thickest_mixed_layer_angstrom": 0.0, "contact_atoms": 55, "contact_atoms_over_3.6_angstrom_from_the_semiconductors": 34, "structure_from_the_learned_potential": {"lattice_angstrom": [[6.153, 0.0, 0.0], [0.0, 10.658, 0.0], [1.854, -0.282, 35.43]], "species": ["Pd", "Pd", "Pd", "Pd", "Pd", "Pd", "Ge", "Ge", "Ge", "Ge", "Ge", "Ge", "Pd", "Pd", "Pd", "Pd", "Pd", "Pd", "Pd", "Si", "Si", "Si", "Si", "Si", "Si", "Si", "Si", "C", "C", "C", "C", "C", "C", "C", "C", "Si", "Si", "Si", "Si", "Si", "Si", "Si", "Si", "C", "C", "C", "C", "C", "C", "C", "C", "Si", "Si", "Si", "Si", "Si", "Si", "Si", "Si", "C", "C", "C", "C", "C", "C", "C", "C", "Si", "Si", "Si", "Si", "Si", "Si", "Si", "Si", "C", "C", "C", "C", "C", "C", "C", "C", "Si", "Si", "Si", "Si", "Si", "Si", "Si", "Si", "C", "C", "C", "C", "C", "C", "C", "C", "Si", "Si", "Si", "Si", "Si", "Si", "Si", "Si", "C", "C", "C", "C", "C", "C", "C", "C", "Si", "Si", "Si", "Si", "Si", "Si", "Si", "Si", "C", "C", "C", "C", "C", "C", "C", "C", "Si", "Si", "Si", "Si", "Si", "Si", "Si", "Si", "C", "C", "C", "C", "C", "C", "C", "C", "Si", "Si", "Si", "Si", "Si", "Si", "Pd", "Pd", "Pd", "Pd", "Pd", "Pd", "Ge", "Ge", "Ge", "Ge", "Ge", "Ge", "Pd", "Pd", "Pd", "Pd", "Pd", "Pd", "Ge", "Ge", "Ge", "Ge", "Ge", "Ge", "Pd", "Pd", "Pd", "Pd", "Pd", "Pd", "Ge", "Ge", "Ge", "Ge", "Ge", "Ge"], "cartesian_positions_angstrom": [[2.001, 4.814, -15.555], [2.037, 1.37, -15.578], [5.858, 3.088, -15.521], [5.832, 10.181, -15.467], [5.805, 6.562, -15.439], [1.968, 8.329, -15.415], [3.405, 10.197, -14.593], [3.538, 3.109, -14.529], [3.388, 6.527, -14.388], [6.052, 8.282, -13.524], [0.527, 4.682, -13.474], [0.512, 1.262, -13.522], [1.727, 9.714, -12.769], [4.954, 10.286, -12.72], [2.847, 1.538, -12.744], [2.756, 4.444, -12.521], [5.207, 2.95, -12.57], [5.02, 6.265, -12.526], [1.808, 6.981, -12.506], [4.599, 4.422, -10.459], [1.536, 9.776, -10.435], [6.094, 1.826, -10.434], [3.048, 7.107, -10.408], [0.028, 7.072, -10.404], [3.067, 1.772, -10.405], [4.628, 9.791, -10.399], [1.616, 4.447, -10.364], [1.49, 0.906, -9.816], [4.599, 6.212, -9.782], [0.005, 8.861, -9.797], [3.085, 8.892, -9.794], [0.028, 3.595, -9.788], [4.603, 0.901, -9.74], [3.105, 3.527, -9.711], [1.544, 6.204, -9.704], [1.519, 0.895, -7.897], [0.001, 8.874, -7.89], [3.076, 8.884, -7.887], [4.612, 6.214, -7.872], [0.009, 3.565, -7.873], [4.613, 0.894, -7.862], [3.089, 3.548, -7.84], [1.541, 6.215, -7.832], [3.064, 10.664, -7.269], [4.614, 7.994, -7.262], [6.149, 10.651, -7.261], [1.538, 2.664, -7.251], [1.541, 7.999, -7.251], [6.148, 5.333, -7.24], [4.632, 2.668, -7.24], [3.082, 5.327, -7.234], [6.152, 5.33, -5.343], [1.54, 8.0, -5.352], [0.001, -0.002, -5.358], [1.538, 2.663, -5.35], [3.08, 5.33, -5.342], [4.615, 7.996, -5.357], [3.072, 10.66, -5.362], [4.622, 2.664, -5.346], [4.616, 6.22, -4.717], [6.152, 8.882, -4.723], [4.614, 0.885, -4.725], [6.156, 3.553, -4.716], [1.539, 6.221, -4.72], [3.078, 8.885, -4.724], [1.536, 0.887, -4.723], [3.079, 3.55, -4.72], [4.615, 6.217, -2.831], [6.153, 8.882, -2.831], [4.615, 0.888, -2.831], [6.153, 3.553, -2.831], [1.538, 6.217, -2.831], [3.077, 8.882, -2.831], [1.538, 0.888, -2.831], [3.077, 3.553, -2.831], [3.077, 7.105, -2.204], [4.615, 9.77, -2.204], [3.077, 1.776, -2.204], [4.615, 4.441, -2.204], [6.153, 7.105, -2.204], [1.538, 9.77, -2.204], [6.153, 1.776, -2.204], [1.538, 4.441, -2.204], [3.077, 7.105, -0.317], [4.615, 9.77, -0.317], [3.077, 1.776, -0.317], [4.615, 4.441, -0.317], [6.153, 7.105, -0.317], [1.538, 9.77, -0.317], [6.153, 1.776, -0.317], [1.538, 4.441, -0.317], [6.153, 5.329, 0.307], [1.538, 7.993, 0.307], [0.0, 0.0, 0.307], [1.538, 2.664, 0.307], [3.077, 5.329, 0.307], [4.615, 7.993, 0.307], [3.077, 10.658, 0.307], [4.615, 2.664, 0.307], [6.153, 5.329, 2.2], [1.538, 7.993, 2.2], [0.0, 0.0, 2.2], [1.538, 2.664, 2.2], [3.077, 5.329, 2.2], [4.615, 7.993, 2.2], [3.077, 10.658, 2.2], [4.615, 2.664, 2.2], [3.077, 7.105, 2.831], [4.615, 9.77, 2.831], [3.077, 1.776, 2.831], [4.615, 4.441, 2.831], [6.153, 7.105, 2.831], [1.538, 9.77, 2.831], [6.153, 1.776, 2.831], [1.538, 4.441, 2.831], [3.084, 7.108, 4.733], [4.616, 9.763, 4.74], [3.079, 1.777, 4.71], [4.615, 4.452, 4.709], [6.142, 7.111, 4.739], [1.53, 9.748, 4.728], [6.148, 1.769, 4.704], [1.549, 4.438, 4.71], [4.613, 6.212, 5.378], [6.146, 8.878, 5.411], [4.608, 0.889, 5.363], [6.15, 3.552, 5.29], [1.536, 6.218, 5.34], [3.076, 8.884, 5.374], [1.538, 0.872, 5.297], [3.096, 3.553, 5.337], [0.019, 3.541, 7.15], [1.542, 0.893, 7.158], [1.53, 6.215, 7.217], [3.091, 3.542, 7.236], [4.605, 0.899, 7.259], [3.109, 8.874, 7.286], [4.608, 6.237, 7.304], [6.114, 8.868, 7.369], [1.546, 2.657, 7.683], [0.009, 5.294, 7.83], [3.048, 5.314, 7.853], [0.009, 0.041, 7.859], [1.546, 7.991, 7.882], [4.655, 2.676, 7.881], [3.05, 0.015, 7.894], [4.589, 7.973, 7.957], [0.294, 4.879, 9.639], [0.276, 0.528, 9.649], [1.928, 7.944, 9.702], [2.769, 5.178, 9.721], [5.154, 2.713, 9.721], [2.733, 0.398, 9.75], [1.632, 2.69, 9.801], [4.144, 7.346, 10.096], [4.63, 0.801, 11.152], [4.593, 4.597, 11.156], [1.043, 9.552, 11.166], [0.838, 6.525, 11.232], [2.907, 2.739, 12.048], [3.3, 6.46, 12.322], [3.312, 9.738, 12.315], [6.188, 8.117, 12.998], [0.126, 4.574, 13.025], [0.124, 0.942, 13.029], [3.827, 4.445, 13.964], [3.82, 1.11, 13.98], [3.911, 8.114, 14.138], [1.545, 6.352, 14.09], [1.555, 9.864, 14.103], [1.467, 2.767, 14.104], [5.294, 9.959, 15.153], [5.274, 2.772, 15.16], [5.29, 6.253, 15.119], [2.199, 8.099, 15.947], [2.22, 0.986, 15.914], [2.222, 4.552, 15.892], [4.597, 8.086, 16.998], [4.605, 0.983, 16.975], [4.596, 4.578, 16.955], [0.792, 9.868, 17.04], [0.788, 2.789, 17.001], [0.79, 6.313, 17.006], [3.191, 9.855, 18.111], [3.183, 2.788, 18.021], [3.162, 6.335, 18.11], [0.081, 8.066, 18.892], [0.145, 1.016, 18.827], [0.103, 4.554, 18.828]]}, "structure_relaxed_in_r2scan": {"lattice_angstrom": [[6.153, 0.0, 0.0], [0.0, 10.658, 0.0], [1.869, -0.263, 35.461]], "species": ["Pd", "Pd", "Pd", "Pd", "Pd", "Pd", "Ge", "Ge", "Ge", "Ge", "Ge", "Ge", "Pd", "Pd", "Pd", "Pd", "Pd", "Pd", "Pd", "Si", "Si", "Si", "Si", "Si", "Si", "Si", "Si", "C", "C", "C", "C", "C", "C", "C", "C", "Si", "Si", "Si", "Si", "Si", "Si", "Si", "Si", "C", "C", "C", "C", "C", "C", "C", "C", "Si", "Si", "Si", "Si", "Si", "Si", "Si", "Si", "C", "C", "C", "C", "C", "C", "C", "C", "Si", "Si", "Si", "Si", "Si", "Si", "Si", "Si", "C", "C", "C", "C", "C", "C", "C", "C", "Si", "Si", "Si", "Si", "Si", "Si", "Si", "Si", "C", "C", "C", "C", "C", "C", "C", "C", "Si", "Si", "Si", "Si", "Si", "Si", "Si", "Si", "C", "C", "C", "C", "C", "C", "C", "C", "Si", "Si", "Si", "Si", "Si", "Si", "Si", "Si", "C", "C", "C", "C", "C", "C", "C", "C", "Si", "Si", "Si", "Si", "Si", "Si", "Si", "Si", "C", "C", "C", "C", "C", "C", "C", "C", "Si", "Si", "Si", "Si", "Si", "Si", "Pd", "Pd", "Pd", "Pd", "Pd", "Pd", "Ge", "Ge", "Ge", "Ge", "Ge", "Ge", "Pd", "Pd", "Pd", "Pd", "Pd", "Pd", "Ge", "Ge", "Ge", "Ge", "Ge", "Ge", "Pd", "Pd", "Pd", "Pd", "Pd", "Pd", "Ge", "Ge", "Ge", "Ge", "Ge", "Ge"], "cartesian_positions_angstrom": [[1.991, 4.852, -15.576], [2.025, 1.303, -15.593], [5.835, 3.08, -15.525], [5.788, 10.157, -15.503], [5.766, 6.574, -15.469], [1.958, 8.302, -15.452], [3.405, 10.148, -14.574], [3.498, 3.101, -14.528], [3.392, 6.526, -14.357], [6.063, 8.258, -13.557], [0.541, 4.659, -13.496], [0.467, 1.243, -13.581], [1.713, 9.717, -12.784], [4.96, 10.249, -12.731], [2.812, 1.529, -12.764], [2.762, 4.431, -12.513], [5.199, 2.921, -12.571], [5.051, 6.239, -12.528], [1.792, 6.956, -12.508], [4.608, 4.422, -10.456], [1.528, 9.777, -10.449], [6.093, 1.84, -10.431], [3.045, 7.103, -10.41], [0.023, 7.071, -10.384], [3.088, 1.779, -10.426], [4.632, 9.785, -10.42], [1.625, 4.449, -10.358], [1.495, 0.91, -9.831], [4.594, 6.209, -9.767], [0.006, 8.858, -9.785], [3.083, 8.891, -9.804], [0.041, 3.603, -9.777], [4.61, 0.896, -9.749], [3.117, 3.522, -9.707], [1.546, 6.205, -9.698], [1.521, 0.897, -7.907], [0.002, 8.87, -7.889], [3.08, 8.884, -7.894], [4.61, 6.215, -7.865], [0.017, 3.571, -7.874], [4.616, 0.892, -7.873], [3.095, 3.546, -7.841], [1.543, 6.218, -7.831], [3.066, 10.663, -7.27], [4.613, 7.993, -7.255], [6.152, 10.649, -7.261], [1.542, 2.662, -7.248], [1.545, 7.999, -7.244], [6.15, 5.336, -7.231], [4.639, 2.666, -7.237], [3.082, 5.324, -7.224], [6.152, 5.33, -5.342], [1.541, 8.0, -5.352], [0.001, -0.002, -5.362], [1.539, 2.661, -5.353], [3.079, 5.327, -5.339], [4.614, 7.997, -5.355], [3.071, 10.66, -5.364], [4.625, 2.664, -5.348], [4.615, 6.222, -4.716], [6.153, 8.883, -4.722], [4.614, 0.887, -4.726], [6.159, 3.555, -4.715], [1.539, 6.221, -4.718], [3.078, 8.887, -4.722], [1.536, 0.888, -4.722], [3.08, 3.549, -4.718], [4.615, 6.217, -2.831], [6.153, 8.882, -2.831], [4.615, 0.888, -2.831], [6.153, 3.553, -2.831], [1.538, 6.217, -2.831], [3.077, 8.882, -2.831], [1.538, 0.888, -2.831], [3.077, 3.553, -2.831], [3.077, 7.105, -2.204], [4.615, 9.77, -2.204], [3.077, 1.776, -2.204], [4.615, 4.441, -2.204], [6.153, 7.105, -2.204], [1.538, 9.77, -2.204], [6.153, 1.776, -2.204], [1.538, 4.441, -2.204], [3.077, 7.105, -0.317], [4.615, 9.77, -0.317], [3.077, 1.776, -0.317], [4.615, 4.441, -0.317], [6.153, 7.105, -0.317], [1.538, 9.77, -0.317], [6.153, 1.776, -0.317], [1.538, 4.441, -0.317], [6.153, 5.329, 0.307], [1.538, 7.993, 0.307], [0.0, 0.0, 0.307], [1.538, 2.664, 0.307], [3.077, 5.329, 0.307], [4.615, 7.993, 0.307], [3.077, 10.658, 0.307], [4.615, 2.664, 0.307], [6.153, 5.329, 2.2], [1.538, 7.993, 2.2], [0.0, 0.0, 2.2], [1.538, 2.664, 2.2], [3.077, 5.329, 2.2], [4.615, 7.993, 2.2], [3.077, 10.658, 2.2], [4.615, 2.664, 2.2], [3.077, 7.105, 2.831], [4.615, 9.77, 2.831], [3.077, 1.776, 2.831], [4.615, 4.441, 2.831], [6.153, 7.105, 2.831], [1.538, 9.77, 2.831], [6.153, 1.776, 2.831], [1.538, 4.441, 2.831], [3.086, 7.108, 4.732], [4.615, 9.764, 4.738], [3.079, 1.774, 4.711], [4.614, 4.45, 4.71], [6.143, 7.11, 4.737], [1.532, 9.751, 4.727], [6.148, 1.769, 4.707], [1.548, 4.441, 4.71], [4.615, 6.209, 5.376], [6.145, 8.878, 5.402], [4.608, 0.887, 5.362], [6.152, 3.55, 5.292], [1.538, 6.218, 5.337], [3.076, 8.884, 5.368], [1.539, 0.873, 5.302], [3.092, 3.549, 5.335], [0.025, 3.543, 7.148], [1.541, 0.888, 7.164], [1.535, 6.208, 7.208], [3.095, 3.54, 7.233], [4.606, 0.899, 7.261], [3.105, 8.872, 7.278], [4.614, 6.228, 7.306], [6.116, 8.867, 7.348], [1.551, 2.65, 7.7], [0.018, 5.29, 7.835], [3.051, 5.307, 7.85], [0.008, 0.034, 7.861], [1.545, 7.983, 7.869], [4.66, 2.682, 7.873], [3.05, 0.009, 7.897], [4.588, 7.968, 7.938], [0.309, 4.899, 9.648], [0.234, 0.479, 9.663], [1.885, 7.945, 9.688], [2.792, 5.208, 9.716], [5.124, 2.733, 9.72], [2.72, 0.37, 9.749], [1.562, 2.658, 9.809], [4.123, 7.394, 10.087], [4.602, 0.854, 11.164], [4.57, 4.599, 11.153], [1.065, 9.56, 11.16], [0.838, 6.532, 11.237], [2.906, 2.747, 12.037], [3.319, 6.494, 12.326], [3.367, 9.68, 12.238], [6.181, 8.13, 12.979], [0.112, 4.585, 13.005], [0.123, 0.932, 13.002], [3.842, 4.441, 13.96], [3.843, 1.118, 13.971], [3.93, 8.13, 14.144], [1.539, 6.358, 14.086], [1.575, 9.87, 14.051], [1.441, 2.768, 14.114], [5.305, 9.986, 15.146], [5.279, 2.772, 15.181], [5.292, 6.252, 15.113], [2.197, 8.126, 15.93], [2.226, 0.979, 15.879], [2.218, 4.549, 15.878], [4.576, 8.107, 16.98], [4.601, 0.997, 17.003], [4.598, 4.559, 16.967], [0.783, 9.885, 17.041], [0.803, 2.771, 17.038], [0.783, 6.331, 16.998], [3.175, 9.856, 18.126], [3.189, 2.798, 18.077], [3.153, 6.346, 18.107], [0.071, 8.069, 18.856], [0.138, 1.019, 18.857], [0.106, 4.574, 18.832]]}}, {"contact_face": "(001)", "contact_strains_percent": [6.5, -0.1], "area_angstrom2": 65.6, "formula": "C64Ge30Pd38Si72", "electron_barrier_eV": 1.04, "hole_barrier_eV": 1.87, "interface_energy_J_per_m2": 1.66, "rough_electron_barrier_at_the_opposite_face_eV": 1.16, "k_mesh": [4, 4, 1], "largest_force_eV_per_angstrom": 0.07, "relaxation_settled": true, "thickest_mixed_layer_angstrom": 0.0, "contact_atoms": 68, "contact_atoms_over_3.6_angstrom_from_the_semiconductors": 48, "structure_from_the_learned_potential": {"lattice_angstrom": [[6.153, 0.0, 0.0], [0.0, 10.658, 0.0], [-0.834, 0.52, 39.4]], "species": ["Pd", "Pd", "Pd", "Ge", "Ge", "Ge", "Ge", "Ge", "Pd", "Pd", "Ge", "Pd", "Pd", "Pd", "Pd", "Pd", "Si", "Si", "Si", "Si", "Si", "Si", "Si", "Si", "C", "C", "C", "C", "C", "C", "C", "C", "Si", "Si", "Si", "Si", "Si", "Si", "Si", "Si", "C", "C", "C", "C", "C", "C", "C", "C", "Si", "Si", "Si", "Si", "Si", "Si", "Si", "Si", "C", "C", "C", "C", "C", "C", "C", "C", "Si", "Si", "Si", "Si", "Si", "Si", "Si", "Si", "C", "C", "C", "C", "C", "C", "C", "C", "Si", "Si", "Si", "Si", "Si", "Si", "Si", "Si", "C", "C", "C", "C", "C", "C", "C", "C", "Si", "Si", "Si", "Si", "Si", "Si", "Si", "Si", "C", "C", "C", "C", "C", "C", "C", "C", "Si", "Si", "Si", "Si", "Si", "Si", "Si", "Si", "C", "C", "C", "C", "C", "C", "C", "C", "Si", "Si", "Si", "Si", "Si", "Si", "Si", "Si", "C", "C", "C", "C", "C", "C", "C", "C", "Si", "Si", "Si", "Si", "Si", "Si", "Si", "Si", "Pd", "Pd", "Pd", "Pd", "Pd", "Pd", "Pd", "Ge", "Ge", "Ge", "Ge", "Ge", "Ge", "Pd", "Pd", "Pd", "Pd", "Pd", "Pd", "Ge", "Ge", "Ge", "Ge", "Ge", "Ge", "Pd", "Pd", "Pd", "Pd", "Pd", "Pd", "Ge", "Ge", "Ge", "Ge", "Ge", "Ge", "Pd", "Pd", "Pd", "Pd", "Pd", "Pd", "Ge", "Ge", "Ge", "Ge", "Ge", "Ge", "Pd", "Pd", "Pd"], "cartesian_positions_angstrom": [[3.966, 9.436, -15.314], [4.039, 6.034, -15.236], [4.009, 2.38, -15.101], [5.849, 4.255, -14.659], [5.871, 7.986, -14.498], [5.993, 0.716, -14.566], [2.219, 9.479, -13.452], [2.354, 5.891, -13.352], [0.011, 6.197, -12.863], [4.204, 4.326, -12.806], [3.153, 2.145, -12.71], [3.807, 7.706, -12.768], [4.342, 0.009, -12.802], [1.232, 3.687, -12.687], [1.004, 0.848, -12.39], [0.178, 8.866, -12.14], [3.126, 7.14, -10.497], [0.001, 7.048, -10.472], [4.576, 4.436, -10.432], [4.59, 9.805, -10.444], [1.531, 4.403, -10.41], [0.02, 1.786, -10.376], [3.113, 1.79, -10.309], [1.51, 9.78, -10.315], [1.578, 6.213, -9.857], [4.614, 6.214, -9.787], [3.063, 8.905, -9.791], [6.127, 3.56, -9.771], [6.118, 8.866, -9.753], [1.559, 0.895, -9.72], [4.644, 0.898, -9.731], [3.062, 3.557, -9.713], [1.552, 6.219, -7.921], [4.614, 6.22, -7.895], [3.076, 8.886, -7.88], [6.146, 3.557, -7.869], [6.142, 8.874, -7.863], [3.072, 3.558, -7.842], [4.626, 0.89, -7.842], [1.54, 0.89, -7.823], [0.008, 5.339, -7.277], [1.537, 7.991, -7.274], [3.077, 5.34, -7.257], [4.606, 7.992, -7.259], [0.004, 10.648, -7.238], [3.083, 10.657, -7.24], [1.529, 2.669, -7.237], [4.615, 2.668, -7.236], [6.158, 5.334, -5.366], [1.539, 7.989, -5.362], [0.002, -0.004, -5.341], [1.536, 2.669, -5.342], [3.077, 5.335, -5.357], [4.613, 7.991, -5.355], [3.08, 10.656, -5.342], [4.617, 2.668, -5.343], [4.618, 6.217, -4.727], [6.154, 8.877, -4.725], [4.617, 0.889, -4.718], [6.153, 3.559, -4.721], [1.539, 6.218, -4.726], [3.075, 8.879, -4.724], [1.54, 0.888, -4.719], [3.076, 3.556, -4.722], [4.615, 6.217, -2.831], [6.153, 8.882, -2.831], [4.615, 0.888, -2.831], [6.153, 3.553, -2.831], [1.538, 6.217, -2.831], [3.077, 8.882, -2.831], [1.538, 0.888, -2.831], [3.077, 3.553, -2.831], [3.077, 7.105, -2.204], [4.615, 9.77, -2.204], [3.077, 1.776, -2.204], [4.615, 4.441, -2.204], [6.153, 7.105, -2.204], [1.538, 9.77, -2.204], [6.153, 1.776, -2.204], [1.538, 4.441, -2.204], [3.077, 7.105, -0.317], [4.615, 9.77, -0.317], [3.077, 1.776, -0.317], [4.615, 4.441, -0.317], [6.153, 7.105, -0.317], [1.538, 9.77, -0.317], [6.153, 1.776, -0.317], [1.538, 4.441, -0.317], [6.153, 5.329, 0.307], [1.538, 7.993, 0.307], [0.0, 0.0, 0.307], [1.538, 2.664, 0.307], [3.077, 5.329, 0.307], [4.615, 7.993, 0.307], [3.077, 10.658, 0.307], [4.615, 2.664, 0.307], [6.153, 5.329, 2.2], [1.538, 7.993, 2.2], [0.0, 0.0, 2.2], [1.538, 2.664, 2.2], [3.077, 5.329, 2.2], [4.615, 7.993, 2.2], [3.077, 10.658, 2.2], [4.615, 2.664, 2.2], [3.077, 7.105, 2.831], [4.615, 9.77, 2.831], [3.077, 1.776, 2.831], [4.615, 4.441, 2.831], [6.153, 7.105, 2.831], [1.538, 9.77, 2.831], [6.153, 1.776, 2.831], [1.538, 4.441, 2.831], [3.072, 7.106, 4.726], [4.61, 9.764, 4.719], [3.075, 1.77, 4.715], [4.618, 4.439, 4.708], [6.158, 7.103, 4.714], [1.538, 9.769, 4.724], [6.154, 1.772, 4.71], [1.537, 4.445, 4.708], [4.619, 6.22, 5.338], [6.152, 8.878, 5.348], [4.62, 0.877, 5.342], [6.161, 3.548, 5.332], [1.534, 6.215, 5.368], [3.071, 8.881, 5.382], [1.531, 0.888, 5.362], [3.073, 3.553, 5.317], [3.077, 3.555, 7.188], [4.623, 6.212, 7.215], [0.011, 3.541, 7.212], [-0.002, 8.877, 7.23], [4.626, 0.883, 7.227], [1.522, 0.897, 7.258], [1.534, 6.204, 7.274], [3.061, 8.885, 7.289], [4.621, 2.672, 7.772], [3.087, 5.329, 7.825], [3.068, 0.027, 7.866], [6.146, 5.296, 7.859], [4.615, 7.987, 7.877], [1.549, 2.68, 7.877], [1.517, 7.976, 7.904], [-0.005, 10.643, 7.913], [4.323, 2.648, 9.631], [3.197, 0.526, 9.669], [3.428, 5.233, 9.665], [5.817, 5.047, 9.711], [4.753, 8.056, 9.755], [1.314, 8.141, 9.796], [0.094, 10.217, 9.795], [1.835, 2.72, 9.782], [1.739, 4.784, 11.11], [3.049, 7.237, 11.166], [4.252, 9.894, 11.24], [5.989, 2.97, 11.222], [1.483, 0.732, 11.278], [6.09, 6.778, 11.308], [3.348, 2.913, 12.234], [5.11, 1.113, 12.684], [5.028, 4.824, 12.728], [5.153, 8.394, 12.958], [1.346, 6.605, 13.485], [1.322, 10.127, 13.546], [1.24, 3.007, 13.569], [3.08, 8.312, 14.322], [3.079, 4.862, 14.339], [3.151, 1.127, 14.387], [0.104, 4.813, 15.041], [0.188, 8.386, 15.124], [0.086, 1.216, 15.058], [4.347, 3.023, 15.694], [4.393, 6.57, 15.715], [4.367, 10.077, 15.758], [2.009, 4.772, 16.69], [2.078, 8.331, 16.761], [2.01, 1.227, 16.699], [0.109, 3.022, 17.375], [0.129, 6.547, 17.388], [0.121, 10.148, 17.417], [3.185, 3.013, 18.092], [3.218, 6.499, 18.098], [3.199, 10.14, 18.127], [5.125, 4.774, 18.813], [5.118, 8.333, 18.769], [5.112, 1.26, 18.806], [1.272, 3.026, 19.759], [1.303, 6.535, 19.735], [1.283, 10.126, 19.774], [3.217, 4.752, 20.48], [3.198, 8.306, 20.408], [3.198, 1.26, 20.458], [0.148, 4.828, 21.188], [0.097, 8.303, 21.118], [0.124, 1.258, 21.172], [4.352, 2.998, 21.911], [4.387, 6.554, 21.839], [4.376, 10.102, 21.803], [2.048, 4.728, 22.876], [2.01, 8.249, 22.724], [2.023, 1.214, 22.83], [0.137, 3.055, 23.5], [0.107, 6.664, 23.559], [0.166, 10.079, 23.439]]}, "structure_relaxed_in_r2scan": {"lattice_angstrom": [[6.153, 0.0, 0.0], [0.0, 10.658, 0.0], [-0.795, 0.477, 39.389]], "species": ["Pd", "Pd", "Pd", "Ge", "Ge", "Ge", "Ge", "Ge", "Pd", "Pd", "Ge", "Pd", "Pd", "Pd", "Pd", "Pd", "Si", "Si", "Si", "Si", "Si", "Si", "Si", "Si", "C", "C", "C", "C", "C", "C", "C", "C", "Si", "Si", "Si", "Si", "Si", "Si", "Si", "Si", "C", "C", "C", "C", "C", "C", "C", "C", "Si", "Si", "Si", "Si", "Si", "Si", "Si", "Si", "C", "C", "C", "C", "C", "C", "C", "C", "Si", "Si", "Si", "Si", "Si", "Si", "Si", "Si", "C", "C", "C", "C", "C", "C", "C", "C", "Si", "Si", "Si", "Si", "Si", "Si", "Si", "Si", "C", "C", "C", "C", "C", "C", "C", "C", "Si", "Si", "Si", "Si", "Si", "Si", "Si", "Si", "C", "C", "C", "C", "C", "C", "C", "C", "Si", "Si", "Si", "Si", "Si", "Si", "Si", "Si", "C", "C", "C", "C", "C", "C", "C", "C", "Si", "Si", "Si", "Si", "Si", "Si", "Si", "Si", "C", "C", "C", "C", "C", "C", "C", "C", "Si", "Si", "Si", "Si", "Si", "Si", "Si", "Si", "Pd", "Pd", "Pd", "Pd", "Pd", "Pd", "Pd", "Ge", "Ge", "Ge", "Ge", "Ge", "Ge", "Pd", "Pd", "Pd", "Pd", "Pd", "Pd", "Ge", "Ge", "Ge", "Ge", "Ge", "Ge", "Pd", "Pd", "Pd", "Pd", "Pd", "Pd", "Ge", "Ge", "Ge", "Ge", "Ge", "Ge", "Pd", "Pd", "Pd", "Pd", "Pd", "Pd", "Ge", "Ge", "Ge", "Ge", "Ge", "Ge", "Pd", "Pd", "Pd"], "cartesian_positions_angstrom": [[3.957, 9.509, -15.35], [4.035, 6.036, -15.247], [3.898, 2.486, -15.125], [5.824, 4.282, -14.653], [5.818, 8.005, -14.541], [5.759, 0.748, -14.598], [2.147, 9.438, -13.537], [2.375, 5.967, -13.383], [0.038, 6.281, -12.852], [4.215, 4.378, -12.795], [3.124, 2.21, -12.723], [3.841, 7.765, -12.787], [4.192, -0.003, -12.739], [1.246, 3.794, -12.686], [0.875, 0.977, -12.526], [0.19, 8.967, -12.155], [3.139, 7.128, -10.506], [0.001, 7.037, -10.48], [4.589, 4.413, -10.438], [4.594, 9.785, -10.44], [1.541, 4.392, -10.406], [0.043, 1.772, -10.407], [3.126, 1.768, -10.327], [1.522, 9.753, -10.295], [1.584, 6.204, -9.855], [4.62, 6.193, -9.784], [3.073, 8.883, -9.772], [6.138, 3.541, -9.767], [6.121, 8.84, -9.752], [1.575, 0.871, -9.738], [4.665, 0.888, -9.737], [3.069, 3.534, -9.713], [1.56, 6.209, -7.925], [4.621, 6.203, -7.899], [3.08, 8.874, -7.876], [6.149, 3.545, -7.873], [6.148, 8.86, -7.864], [3.076, 3.544, -7.848], [4.639, 0.883, -7.852], [1.552, 0.879, -7.838], [0.016, 5.327, -7.269], [1.542, 7.978, -7.263], [3.082, 5.324, -7.252], [4.612, 7.977, -7.251], [0.014, 10.637, -7.236], [3.094, 10.648, -7.238], [1.533, 2.654, -7.233], [4.619, 2.657, -7.23], [6.161, 5.327, -5.365], [1.541, 7.982, -5.36], [0.006, -0.01, -5.344], [1.538, 2.66, -5.344], [3.079, 5.328, -5.358], [4.615, 7.984, -5.354], [3.085, 10.652, -5.346], [4.619, 2.662, -5.344], [4.62, 6.212, -4.724], [6.156, 8.873, -4.721], [4.621, 0.884, -4.715], [6.156, 3.554, -4.717], [1.542, 6.213, -4.721], [3.078, 8.876, -4.721], [1.543, 0.883, -4.716], [3.078, 3.551, -4.718], [4.615, 6.217, -2.831], [6.153, 8.882, -2.831], [4.615, 0.888, -2.831], [6.153, 3.553, -2.831], [1.538, 6.217, -2.831], [3.077, 8.882, -2.831], [1.538, 0.888, -2.831], [3.077, 3.553, -2.831], [3.077, 7.105, -2.204], [4.615, 9.77, -2.204], [3.077, 1.776, -2.204], [4.615, 4.441, -2.204], [6.153, 7.105, -2.204], [1.538, 9.77, -2.204], [6.153, 1.776, -2.204], [1.538, 4.441, -2.204], [3.077, 7.105, -0.317], [4.615, 9.77, -0.317], [3.077, 1.776, -0.317], [4.615, 4.441, -0.317], [6.153, 7.105, -0.317], [1.538, 9.77, -0.317], [6.153, 1.776, -0.317], [1.538, 4.441, -0.317], [6.153, 5.329, 0.307], [1.538, 7.993, 0.307], [0.0, 0.0, 0.307], [1.538, 2.664, 0.307], [3.077, 5.329, 0.307], [4.615, 7.993, 0.307], [3.077, 10.658, 0.307], [4.615, 2.664, 0.307], [6.153, 5.329, 2.2], [1.538, 7.993, 2.2], [0.0, 0.0, 2.2], [1.538, 2.664, 2.2], [3.077, 5.329, 2.2], [4.615, 7.993, 2.2], [3.077, 10.658, 2.2], [4.615, 2.664, 2.2], [3.077, 7.105, 2.831], [4.615, 9.77, 2.831], [3.077, 1.776, 2.831], [4.615, 4.441, 2.831], [6.153, 7.105, 2.831], [1.538, 9.77, 2.831], [6.153, 1.776, 2.831], [1.538, 4.441, 2.831], [3.069, 7.108, 4.733], [4.608, 9.765, 4.723], [3.074, 1.772, 4.718], [4.618, 4.441, 4.712], [6.157, 7.106, 4.72], [1.537, 9.771, 4.728], [6.154, 1.775, 4.713], [1.535, 4.449, 4.71], [4.619, 6.22, 5.34], [6.15, 8.881, 5.347], [4.62, 0.88, 5.338], [6.161, 3.551, 5.332], [1.531, 6.216, 5.373], [3.069, 8.882, 5.384], [1.531, 0.89, 5.36], [3.069, 3.555, 5.314], [3.075, 3.556, 7.182], [4.619, 6.21, 7.22], [0.008, 3.54, 7.214], [-0.007, 8.876, 7.231], [4.628, 0.884, 7.222], [1.523, 0.892, 7.259], [1.527, 6.203, 7.286], [3.056, 8.878, 7.298], [4.613, 2.673, 7.764], [3.085, 5.324, 7.828], [3.075, 0.025, 7.866], [6.138, 5.288, 7.877], [4.611, 7.983, 7.882], [1.548, 2.673, 7.874], [1.505, 7.975, 7.908], [-0.008, 10.645, 7.911], [4.336, 2.666, 9.626], [3.222, 0.517, 9.671], [3.416, 5.24, 9.671], [5.823, 5.027, 9.731], [4.734, 8.034, 9.765], [1.289, 8.162, 9.803], [0.084, 10.247, 9.802], [1.809, 2.693, 9.778], [1.727, 4.779, 11.104], [3.007, 7.231, 11.163], [4.247, 9.877, 11.244], [6.0, 2.958, 11.22], [1.512, 0.737, 11.269], [6.085, 6.774, 11.313], [3.349, 2.906, 12.2], [5.142, 1.103, 12.711], [5.059, 4.826, 12.745], [5.156, 8.379, 12.956], [1.38, 6.583, 13.472], [1.35, 10.128, 13.532], [1.259, 2.985, 13.563], [3.097, 8.316, 14.306], [3.143, 4.825, 14.367], [3.15, 1.131, 14.39], [0.116, 4.804, 15.021], [0.199, 8.369, 15.105], [0.106, 1.214, 15.041], [4.363, 3.006, 15.73], [4.418, 6.58, 15.701], [4.376, 10.08, 15.745], [2.012, 4.776, 16.689], [2.078, 8.342, 16.729], [2.026, 1.225, 16.697], [0.123, 3.024, 17.385], [0.137, 6.544, 17.405], [0.133, 10.149, 17.414], [3.191, 3.02, 18.088], [3.222, 6.529, 18.063], [3.212, 10.121, 18.111], [5.109, 4.774, 18.802], [5.127, 8.344, 18.762], [5.099, 1.264, 18.789], [1.277, 3.016, 19.75], [1.3, 6.543, 19.728], [1.294, 10.111, 19.75], [3.203, 4.779, 20.476], [3.211, 8.313, 20.406], [3.191, 1.259, 20.455], [0.118, 4.809, 21.163], [0.095, 8.324, 21.115], [0.108, 1.23, 21.138], [4.371, 3.006, 21.9], [4.4, 6.564, 21.845], [4.39, 10.121, 21.78], [1.992, 4.741, 22.847], [2.007, 8.24, 22.72], [2.023, 1.239, 22.792], [0.143, 2.978, 23.55], [0.145, 6.631, 23.544], [0.156, 10.155, 23.488]]}}], "notes_on_the_results": {"notes": ["the search could add or remove atoms at the chemical potentials given, as if from a reservoir, and the interface energy includes what that gained; had the two crystals been their only source, with pure elements left over, the same cells would give 2.34 J/m², or less if those elements reacted in turn"]}, "run_times": ["structure search with the learned potential PET-MAD, 2 runs (189 to 204 atoms): 1,265 to 1,282 s each on 16 vCPUs (AMD EPYC).", "r²SCAN relaxation in our DFT code, 2 runs (189 to 204 atoms): 162 to 356 s each on 16 vCPUs (Intel Xeon).", "r²SCAN single point in our DFT code (189 atoms): 879 s on 16 vCPUs (AMD EPYC).", "r²SCAN single point in our DFT code (204 atoms): 268 s on 16 vCPUs (AMD EPYC)."]}